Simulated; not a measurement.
{"formula": "Fe5Ni2", "space_group": "I4/mmm", "property": "orbital make-up of the electronic states", "method": {"name": "r²SCAN, with Löwdin's projections of the states", "program": "our DFT code", "known_error": "In our tests on 61 crystals, our DFT code and VASP agreed within 0.05 eV on a centre and 1 point on a share nine times in ten, but another choice of orbitals often changes a share by 10 to 60% of itself, and typically moves a centre by 0.1 eV, or by 0.3 for an early metal's d and 0.7 for a metal's p."}, "notes": ["Our DFT code projects the states on free atoms' orbitals, made orthogonal by Löwdin's method, and our own script averages over energy, so counts and shares are approximate.", "A shell's centre is the mean energy of the middle 80% of its filled states, over all its element's atoms, and its marks are the means around their 10% and 90% points. Its count includes its share of the bonds, so a formally empty shell has one too.", "Energies are from the Fermi level, and states are counted down to −12 eV. A shell may have gaps between its marks, so its centre is a mean and needn't be a level. Weight in a distant band can pull a mark far out, and the centre too.", "Densities of states are of both spins, and are converged to about 5%, except beside narrow peaks and in dips. Those at the Fermi level are averaged over about 0.1 eV, so beside a steep edge they take in its tail.", "The rest of the states lies in shells that aren't named, such as most elements' outer s, or in no orbital, as between the atoms. Most metals' empty p shells aren't projected on, so their neighbours' counts and shares take in part of that weight.", "The remaining notes are on the crystal's structure and ground state.", "r²SCAN puts the magnetic metals Cr, Fe and Co too low in energy beside many of their compounds, so one that has been made can seem unstable, most of all where that element is among its competing phases.", "r²SCAN can give a metal moments that are too large, or that the real one lacks, and can choose the wrong order."], "caution": "The crystal's structure or ground state is in some doubt; see the notes after the results.", "values": {"filled_shells": {"Fe 3d": {"electrons_per_atom": 6.7, "centre_eV": -2.62, "lower_mark_eV": -4.8, "upper_mark_eV": -0.9}, "Ni 3d": {"electrons_per_atom": 8.8, "centre_eV": -2.42, "lower_mark_eV": -4.3, "upper_mark_eV": -0.8}}, "states_at_the_fermi_level_per_eV_per_atom": 0.83, "mean_states_per_eV_per_atom_in_ranges_from_the_fermi_level": {"−1.5 to 0 eV": 1.25, "−0.3 to 0 eV": 0.86, "0 to 0.3 eV": 0.69, "0 to 1.5 eV": 0.65}, "shares_at_the_fermi_level_percent": {"Fe 3d": 45, "Ni 3d": 42, "the rest": 12}, "states_at_the_fermi_level_per_eV_per_atom_of_its_element": {"Fe 3d": 0.53, "Ni 3d": 1.23}}, "structure": {"cell": {"a": 2.844, "c": 19.848}, "sites": [["Fe", "2a", 0, 0, 0], ["Fe", "4e", 0, 0, 0.146], ["Fe", "4e", 0, 0, 0.428], ["Ni", "4e", 0, 0, 0.2872]], "relaxed_in": "r²SCAN", "starting_structure": "a calculated one from the Alexandria database"}, "ground_state": {"method": "r²SCAN", "program": "our DFT code", "energy_above_hull_meV_per_atom": 46, "magnetic_order": "ferromagnetic", "kind_of_order_is_decided_in_this_method": false}, "notes_on_the_results": {"notes": ["Within 1.5 eV of the Fermi level the density of states, per eV and atom and averaged over about 0.1 eV, is highest (1.89) at −1.30 eV. Within 1.5 eV of the Fermi level it is lowest (0.47) at +0.70 eV.", "The remaining notes are on the crystal's structure and ground state.", "The magnetic order is undecided, since the lowest states are too close to rank with confidence."]}, "run_times": {"this_property": ["Our DFT code, r²SCAN single point with density of states (7 atoms, 13×13×13 k-mesh, 23×23×23 k-mesh for the density of states, spin-polarised): 76 s on 16 vCPUs (AMD EPYC)."]}}